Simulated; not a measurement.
{"material": "I4/mmm In(001) on P6₂22 NbSi₂(10-10)", "family": "joints between two conductors", "design": {"substrate": "NbSi2", "film": "In", "fit": 1}, "method": "One abrupt interface between two stoichiometric slabs in vacuum, at 0 K, with the film strained to the substrate. Indices are on the axes of each space group's standard setting. Each crystal was relaxed beforehand in r²SCAN+rVV10 in VASP. The learned potential PET-MAD ranked its faces and endings, and with D3 chose the arrangement, and but for magnetic metals and some other magnets set the film's thinning and inner displacements and each slab's far face, which DFT holds as they are. r²SCAN+rVV10 in our DFT code (PAW, 480 eV, dipole correction) relaxed up to 6 Å on each side of the interface, and the same atoms of each slab alone, for up to three pairs of endings. The values are those of the pair with the highest work of separation less the cost of its two cuts, which is the potential's less what the bare slabs gain in DFT.", "check_against_measurements": {"summary": "The works were compared with published values for 30 pairs. The 6 pairs of solid elements, whose values rest on estimated surface energies, were 0.27 J/m² off (root mean square), but the 24 of a metal on a carbide, nitride or boride, mostly measured as liquid drops and then raised by 28% (the median by which the solid metals' calculated surface energies exceed their liquids' measured surface tensions), were 1.3 J/m² too high on average, and their differences hardly beat predicting none (1.15 against 1.26 J/m²). The work functions of 41 faces, nearly all of elements, were 0.31 eV off, and 0.11 eV too low on average. Works between other compounds, and the distance, are unchecked. About a fifth of the library was added after this comparison: most of its magnets, ordered alloys and semimetals, every crystal of over 24 atoms, and those with Pr, Nd or a noble gas.", "properties": {"work of separation": {"bar": "missed, with an error in a change of 1.18 J/m², against a bar of 0.45 and 1.44 for predicting no change", "least_change_taken_as_resolved": "1.45 J/m²"}, "contact potential": {"bar": "missed, with an error in a change of 0.41 eV, against a bar of 0.30 and 0.82 for predicting no change", "least_change_taken_as_resolved": "0.45 eV"}}}, "warnings": ["Nothing tests how far the two crystals would react in time, or whether this interface could be grown. Other faces, endings or oxygen contents can give very different values."], "caution": "Some of these results are doubtful; see the notes after them.", "substrate": {"formula": "NbSi2", "space_group": "P6_222", "face": "(10-10)", "cells_in_the_ending": 1, "outer_planes_before_relaxing": "Nb, Si₂ at 0.7 Å, Si at 1.3 Å, Nb₂ at 2.1 Å", "on_the_relaxed_bare_face": "each element's outermost atom lies at a depth of 0.0 Å for Nb and 0.5 Å for Si", "bare_work_function_eV": 3.6}, "film": {"formula": "In", "space_group": "I4/mmm", "face": "(001)", "cells_in_the_ending": 1, "outer_planes_before_relaxing": "In, In at 2.4 Å", "note": "The lattice lengths are the unstrained crystal's, and the bare levels the strained film's.", "bare_work_function_eV": 3.95}, "fit": "6 cells of In(001) on 2 of NbSi₂(10-10), with [100] along [0001], in 62.9 Å² and 84 atoms; the film is strained by −0.6% and −3.5% in the plane and +4.6% along its normal", "values": {"work_of_separation_J_per_m2": 1.99, "shortest_distance_across_A": 2.9, "contact_potential_eV": 0.34}, "standard_errors": {}, "definitions": {"work_of_separation_J_per_m2": "The energy to part the interface into two relaxed slabs, with the film still strained.", "shortest_distance_across_A": "The shortest distance between an atom of the substrate and one of the film.", "contact_potential_eV": "The film's work function less the substrate's, on the bare faces that join."}, "search": ["the learned potential PET-MAD, with D3's dispersion, relaxed 30 placings of 3 pairs of endings, and has a work of separation of 2.23 J/m² for this one", "NbSi₂ ends, before relaxing and in one cell of its face, in Nb, Si₂ at 0.7 Å, Si at 1.3 Å, Nb₂ at 2.1 Å"], "other_endings": ["in the same DFT with NbSi₂ ending in Si₂, Si at 0.7 Å, Nb₂ at 1.4 Å, Si at 2.2 Å, which ranks 0.54 J/m² behind: contact potential −0.50 eV and work of separation 1.44 J/m², with a bare work function of 4.45 eV for NbSi₂ and In–Si nearest across (its joined cell's furthest atom, of In, moved 1.12 Å)", "in the same DFT with NbSi₂ ending in Si₂, Nb at 0.7 Å, Si₂ at 1.3 Å, Si at 2.0 Å, which ranks 0.71 J/m² behind: contact potential −0.87 eV and work of separation 1.54 J/m², with a bare work function of 4.81 eV for NbSi₂ and In–Si nearest across (its joined cell's furthest atom, of In, moved 1.29 Å; less sure, for a rearranged joined cell and a slab that may have changed form)"], "bonding": "shortest distance across 2.90 Å (In–Nb, the film's atom first); contacts within 1.17 times their covalent radii and 0.7 Å of both atoms' shortest: In–Nb 17.5 per nm² at 2.90–3.29 Å, In–Si 12.7 per nm² at 2.91–2.94 Å", "structure": {"cell_A": [[0.0, 6.576, 0.0], [-9.569, 0.0, 0.0], [0.0, 0.0, 35.84]], "symbols": "Si Si Si Nb Nb Si Si Si Nb Si Si Si Nb Nb Si Si Si Nb Si Si Si Nb Nb Si Si Si Nb Si Si Si Nb Nb Si Si Si Nb Si Si Si Nb Nb Si Si Si Nb Si Si Si Nb Nb Si Si Si Nb In In In In In In In In In In In In In In In In In In In In In In In In In In In In In In", "substrate_atoms": 54, "positions_from_the_learned_potential_A": [[-3.75, 0.24, 6.5], [-1.04, 4.14, 6.51], [-2.39, 2.19, 6.91], [-1.24, 6.55, 7.62], [-3.54, 4.4, 7.62], [-9.57, 2.19, 8.23], [-1.13, 4.41, 9.06], [-3.66, 6.55, 9.06], [-2.39, 2.19, 9.68], [-1.14, 0.02, 10.33], [-3.64, 4.37, 10.33], [-4.78, 2.19, 10.95], [-3.59, 0.0, 11.73], [-1.2, 4.38, 11.73], [-2.39, 2.19, 12.48], [-3.53, 4.38, 13.14], [-1.26, 6.58, 13.14], [-9.56, 2.19, 13.77], [-3.54, 6.57, 14.43], [-1.25, 4.38, 14.43], [-2.39, 2.19, 15.07], [-1.19, 0.01, 15.81], [-3.6, 4.37, 15.81], [-0.01, 2.21, 16.7], [-1.26, 4.35, 17.1], [-3.52, 0.03, 17.1], [-2.39, 2.19, 17.8], [-8.53, 0.24, 6.5], [-5.82, 4.14, 6.51], [-7.17, 2.19, 6.91], [-6.02, 6.55, 7.62], [-8.33, 4.4, 7.62], [-4.78, 2.19, 8.23], [-5.91, 4.41, 9.06], [-8.44, 6.55, 9.06], [-7.18, 2.19, 9.68], [-5.93, 0.02, 10.33], [-8.43, 4.37, 10.33], [-9.57, 2.19, 10.95], [-8.37, 0.0, 11.73], [-5.98, 4.38, 11.73], [-7.17, 2.19, 12.48], [-8.31, 4.38, 13.15], [-6.04, 0.0, 13.15], [-4.79, 2.19, 13.77], [-8.32, 6.57, 14.44], [-6.04, 4.39, 14.43], [-7.18, 2.19, 15.1], [-5.97, 0.0, 15.85], [-8.38, 4.38, 15.85], [-4.77, 2.16, 16.7], [-6.0, 4.29, 17.08], [-8.36, 0.08, 17.09], [-7.18, 2.19, 17.89], [-5.59, 3.86, 29.34], [-3.99, 5.51, 26.91], [-5.59, 3.87, 24.48], [-4.14, 5.24, 22.02], [-4.76, 3.26, 19.43], [-2.4, 3.86, 29.34], [-0.8, 5.51, 26.91], [-2.4, 3.87, 24.48], [-0.67, 5.75, 22.04], [-1.84, 4.04, 19.93], [-8.78, 3.86, 29.34], [-7.18, 5.51, 26.91], [-8.78, 3.87, 24.48], [-7.19, 5.47, 21.91], [-8.48, 4.56, 19.08], [-5.59, 0.58, 29.34], [-3.99, 2.22, 26.91], [-5.59, 0.58, 24.48], [-4.11, 2.04, 22.22], [-5.87, 6.4, 19.09], [-2.4, 0.58, 29.34], [-0.8, 2.22, 26.91], [-2.4, 0.58, 24.48], [-0.67, 2.37, 22.23], [-2.93, 0.36, 19.93], [-8.78, 0.58, 29.34], [-7.18, 2.22, 26.91], [-8.78, 0.58, 24.48], [-7.17, 2.19, 21.11], [-0.01, 1.16, 19.45]], "relaxed_positions_A": [[-3.75, 0.24, 6.5], [-1.04, 4.14, 6.51], [-2.39, 2.19, 6.91], [-1.24, 6.55, 7.62], [-3.54, 4.4, 7.62], [-9.57, 2.19, 8.23], [-1.13, 4.41, 9.06], [-3.66, 6.55, 9.06], [-2.39, 2.19, 9.68], [-1.14, 0.02, 10.33], [-3.64, 4.37, 10.33], [-4.78, 2.19, 10.95], [-3.59, 0.0, 11.73], [-1.2, 4.38, 11.73], [-2.39, 2.19, 12.46], [-3.53, 4.38, 13.14], [-1.25, 6.58, 13.14], [-9.56, 2.19, 13.8], [-3.52, 6.58, 14.45], [-1.26, 4.38, 14.45], [-2.39, 2.19, 15.06], [-1.18, 0.02, 15.84], [-3.6, 4.36, 15.84], [-0.01, 2.21, 16.69], [-1.28, 4.35, 17.13], [-3.5, 0.03, 17.14], [-2.39, 2.19, 17.8], [-8.53, 0.24, 6.5], [-5.82, 4.14, 6.51], [-7.17, 2.19, 6.91], [-6.02, 6.55, 7.62], [-8.33, 4.4, 7.62], [-4.78, 2.19, 8.23], [-5.91, 4.41, 9.06], [-8.44, 6.55, 9.06], [-7.18, 2.19, 9.68], [-5.93, 0.02, 10.33], [-8.43, 4.37, 10.33], [-9.57, 2.19, 10.95], [-8.37, 0.0, 11.73], [-5.98, 4.38, 11.73], [-7.18, 2.19, 12.48], [-8.32, 4.39, 13.15], [-6.03, -0.0, 13.15], [-4.79, 2.19, 13.8], [-8.3, 6.57, 14.46], [-6.05, 4.39, 14.45], [-7.18, 2.19, 15.11], [-5.97, 0.0, 15.9], [-8.38, 4.38, 15.9], [-4.77, 2.18, 16.69], [-6.0, 4.3, 17.12], [-8.36, 0.08, 17.12], [-7.18, 2.19, 17.91], [-5.58, 3.85, 29.49], [-3.98, 5.49, 27.06], [-5.58, 3.86, 24.63], [-4.12, 5.15, 22.06], [-4.73, 3.13, 19.47], [-2.39, 3.85, 29.49], [-0.79, 5.49, 27.06], [-2.39, 3.86, 24.63], [-0.69, 5.83, 22.08], [-1.86, 4.04, 19.97], [-8.77, 3.85, 29.49], [-7.17, 5.49, 27.06], [-8.77, 3.86, 24.63], [-7.2, 5.48, 22.0], [-8.5, 4.57, 19.15], [-5.58, 0.56, 29.49], [-3.98, 2.2, 27.06], [-5.58, 0.57, 24.63], [-4.1, 1.97, 22.33], [-5.84, 6.39, 19.15], [-2.39, 0.56, 29.49], [-0.79, 2.2, 27.06], [-2.39, 0.57, 24.63], [-0.68, 2.44, 22.33], [-2.92, 0.35, 19.97], [-8.77, 0.56, 29.49], [-7.17, 2.2, 27.06], [-8.77, 0.57, 24.63], [-7.17, 2.18, 21.2], [-0.05, 1.27, 19.47]], "largest_force_eV_per_A": 0.024}, "notes_on_the_results": {"warnings": ["The calculated cell of In differs in shape from its measured one by over 5%, so the fit and the strains may not be the real crystal's.", "In the joined cell, through much of the slab of In, some distances between neighbours have changed by about 0.4 Å beyond any strain, so it may no longer have the structure that is named."]}, "run_times": ["structure search with the learned potential PET-MAD and D3 (84 atoms): 229 s on 16 vCPUs (AMD EPYC).", "r²SCAN+rVV10 relaxation of a slab in our DFT code, 7 runs (30 to 84 atoms): 49 to 179 s each on 16 vCPUs (AMD EPYC).", "r²SCAN+rVV10 single point of a slab in our DFT code, 7 runs (30 to 84 atoms): 35 to 165 s each on 16 vCPUs (AMD EPYC)."]}